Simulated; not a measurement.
{"subject": "Diffusion of one C adatom on bare θ-TaN(0001), ending in Ta", "series": ["Adatoms on bare θ-TaN(0001), ending in Ta, in which the adatom changes", "C adatoms on bare faces of compounds and semiconductors, in which the substrate changes"], "substrate": "The cell has Ta₄₈N₃₆ and one adatom, in 10.15 × 10.15 Å at 120°, and is 24.1 Å high. The slab was cut from the bulk crystal, with 7 atomic layers, and Ta outermost on both sides. The lowest 3 are held at the bulk's places. Its lattice constants are r²SCAN+rVV10's. θ-TaN has the structure of WC, and isn't the usual hexagonal phase, ε. Barrier films are mostly cubic or amorphous. The clean slab was relaxed in each semilocal method, also from one random shake, which found nothing lower by over 0.02 eV.", "method": {"rev-vdW-DF2": "Plane-wave PAW in the DFT code, with a cutoff of 510 eV (the middle of a smooth one), 3 × 3 k-points centred on Γ, Gaussian smearing of 0.15 eV extrapolated to zero, and a dipole correction. Sites and saddles were run without spin, unless a test of each found a lower magnetic state. Each site and saddle is converged to 0.03 eV/Å on DFT's own forces, and each saddle's DFT curvature along its path is negative or nearly zero, unless a doubt says otherwise. Forces had an SCF tolerance of 1e-6 eV an atom, which is looser than the default. Each energy had the default, and the program's search for lower electronic states. In a magnetic slab that search keeps the order of the slab's moments.", "r²SCAN+rVV10": "Converged in the same way in the same cell, with a cutoff of 510 eV. Its points began at rev-vdW-DF2's, and it had no search of its own for other sites or paths.", "RPBE": "Converged in the same way in the same cell, with a cutoff of 510 eV. Its points began at rev-vdW-DF2's, and it had no search of its own for other sites or paths.", "search": "The learned potential PET-MAD-S v1.6.0 and then PET-OMAD-S v1.0.0, corrected to this case's 15 rev-vdW-DF2 points, proposed the structures. From 6 unlike places it found 2 sites and traced 2 paths between sites. Exchange with the surface's atoms isn't covered. Every energy here is DFT's, but which sites a saddle joins, and the stability of each point in other directions, rest on that corrected potential.", "left_out": "The energies have no zero-point or thermal part, and no spin–orbit coupling. The cell is neutral, and the surface has no defects but those named."}, "known_errors": ["Against 87 measured barriers on flat faces, mostly of metals, r²SCAN+rVV10's median error is 26% (0.08 eV), more often too high than too low, which misses our mark of 20%. Between cases that share an adatom or a substrate and differ by over 0.1 eV, it has the right order in 169 of 186 pairs, with a mean error of 47% of the mean difference. The measurements have errors too, and those of different laboratories sometimes differ severalfold. Only 9 of them aren't on metals (Ge(001), Si(001), TiO2(110), graphene), and there the median error is 31% (0.09 eV), or 26% in PBEsol.", "Against 26 measured adsorption energies of metal atoms, nearly all on metals, r²SCAN+rVV10's median error is 26% (0.53 eV; always guessing the measured median gives 15%), and it binds too strongly in 21. That misses our mark of 10%.", "A harder search from other starts, begun on another potential, was made for 19 random cases of this sort (4 slower ones, on the less symmetric faces above all, had not ended, and may do worse). It changed 1 of 18 barriers by over 0.03 eV (+0.12 eV), and 3 more had a value in only one of the searches. Rearranged structures are only met by chance, and it met one over 0.1 eV below the usual search's lowest in 4 of those cases. In one its lowest site was 0.1 eV (3%) lower.", "Thicker or wider slabs of this sort weren't tried with an adatom."], "meanings": "An adsorption energy is from the clean slab and the free atom, and is negative where the atom binds. A barrier for hopping is the highest saddle on the lowest route that was found from the adatom's lowest site to a copy of it, less that site's energy. A structure counts as rearranged, and not as a site, if an atom of the slab has left its place, or if the adatom lies over 2 Å below where it would touch the slab from above (by covalent radii).", "doubts": ["Some of these results are doubtful; see the notes after them."], "energies_eV": {"barrier for hopping, in the easiest direction": {"rev-vdW-DF2": 0.57, "r²SCAN+rVV10": 0.471, "RPBE": 0.548}, "adsorption energy": {"rev-vdW-DF2": -8.022, "r²SCAN+rVV10": -8.0, "RPBE": -7.598}}, "agreement_between_methods": ["The barrier for hopping spans 0.099 eV among these 3 methods, or 19% of their mean size.", "The adsorption energy spans 0.424 eV among these 3 methods, or 5% of their mean size.", "They agree on the sign of each energy that more than one of them gives."], "rates_per_second": {"about": "At 25, 100, 250 and 400 °C, for crossing one copy of that saddle from the site that its barrier counts from, by transition-state theory with no tunnelling or recrossing. Every method takes rev-vdW-DF2's prefactors, which treat the adatom alone, on a held slab, as a quantum harmonic oscillator. The prefactors haven't been checked against measurements, and an error of 0.1 eV in a barrier changes a rate 49-fold at 25 °C and 5.6-fold at 400 °C.", "hopping, in the easiest direction": {"prefactor": "7.9e12, 8.1e12, 8.3e12, 8.4e12 (from vibrations of 13.7, 13.7 and 18.7 THz at the site, and 19.2 and 21.4 THz across the saddle)", "rev-vdW-DF2": "1.8e3, 1.6e5, 2.7e7, 4.5e8", "r²SCAN+rVV10": "8.7e4, 3.5e6, 2.4e8, 2.5e9", "RPBE": "4.3e3, 3.2e5, 4.4e7, 6.6e8", "fastest_over_slowest": "47, 22, 9, 5.5"}}, "routes_in_rev-vdW-DF2": {"barrier for hopping, in the easiest direction": "Routes of this height span the whole plane. On the corrected potential one of them has 2 moves, of 1.7 and 1.7 Å, and advances by (0.0, -2.9) Å."}, "sites_and_saddles_in_rev-vdW-DF2": {"lowest site": {"nearest_neighbours_A": "3 Ta at 2.07", "height_over_the_clean_slab's_outermost_atom_A": 1.25, "most_displaced_atom_of_the_slab": "Ta, by 0.05 Å", "adatom's_Bader_charge_e": -1.36, "adatom's_Hirshfeld_moment_muB": 0.0, "change_in_the_work_function_eV": 0.1, "atoms_around_the_adatom_A": "C 0.00 0.00 0.00; Ta -0.85 1.46 -1.20; Ta -0.85 -1.46 -1.20; Ta 1.69 0.00 -1.20; N 0.00 0.00 -2.72; Ta 1.69 2.92 -1.26; Ta 1.69 -2.92 -1.26; Ta -3.37 0.00 -1.26; N 2.55 1.47 -2.72; N 0.00 2.94 -2.72; N 2.55 -1.47 -2.72; N 0.00 -2.94 -2.72; N -2.55 1.47 -2.72; N -2.55 -1.47 -2.72"}, "saddle of the hop": {"energy_over_the_lowest_site_eV": 0.57, "nearest_neighbours_A": "2 Ta at 1.99", "height_over_the_clean_slab's_outermost_atom_A": 1.25, "most_displaced_atom_of_the_slab": "Ta, by 0.10 Å", "adatom's_Bader_charge_e": -1.34, "adatom's_Hirshfeld_moment_muB": 0.0, "change_in_the_work_function_eV": 0.12, "adatom's_rough_share_of_the_motion_along_the_path": 0.96, "atoms_around_the_adatom_A": "C 0.00 0.00 0.00; Ta -0.01 1.56 -1.23; Ta -0.01 -1.56 -1.23; Ta -2.52 0.00 -1.20; Ta 2.52 0.00 -1.22; N 0.87 0.00 -2.72; N -1.69 1.47 -2.71; N -1.69 -1.47 -2.71; Ta 2.54 2.93 -1.26; Ta 2.54 -2.93 -1.26; Ta -2.55 2.96 -1.25; Ta -2.55 -2.96 -1.25; N 0.89 2.96 -2.75; N 0.89 -2.97 -2.75"}, "other site 1": {"energy_over_the_lowest_site_eV": 0.277, "nearest_neighbours_A": "3 Ta at 2.06", "height_over_the_clean_slab's_outermost_atom_A": 1.16, "most_displaced_atom_of_the_slab": "Ta, by 0.06 Å", "adatom's_Bader_charge_e": -1.47, "adatom's_Hirshfeld_moment_muB": 0.0, "change_in_the_work_function_eV": -0.08, "atoms_around_the_adatom_A": "C 0.00 0.00 0.00; Ta -1.73 0.00 -1.12; Ta 0.87 -1.50 -1.12; Ta 0.87 1.50 -1.12; N -0.85 -1.47 -2.61; N -0.85 1.47 -2.61; N 1.70 0.00 -2.61; Ta -1.72 -2.98 -1.17; Ta -1.72 2.98 -1.17; Ta 3.44 0.00 -1.17"}}, "clean_surface": {"work_function_eV": {"rev-vdW-DF2": 5.22, "r²SCAN+rVV10": 5.22, "RPBE": 4.92}, "top_layer's_d_band_centre_from_the_Fermi_level_eV": {"rev-vdW-DF2": {"Ta": 1.27}}, "largest_Hirshfeld_moment_of_an_atom_muB": {"rev-vdW-DF2": 0.0, "r²SCAN+rVV10": 0.32, "RPBE": 0.0}}, "free_atom": {"moment_muB": {"rev-vdW-DF2": 2.0, "r²SCAN+rVV10": 2.0, "RPBE": 2.0}}, "notes_on_the_results": {"doubts": ["For the clean slab, the program warned in r²SCAN+rVV10 that a lower magnetic order may exist.", "For the clean slab, the program warned in r²SCAN+rVV10 that it couldn't confirm the electronic state as the lowest.", "The clean slab is magnetic in r²SCAN+rVV10 (up to 0.32 μB on an atom), but not in rev-vdW-DF2 and RPBE. That magnetism may be an error of the functional, which its values then carry."]}, "run_times": ["r²SCAN+rVV10 relaxation of a clean slab (84 atoms): 3,736 s on 16 vCPUs (AMD EPYC).", "rev-vdW-DF2 relaxation of a clean slab, 2 runs (84 atoms): 76 to 416 s each on 16 vCPUs (AMD EPYC).", "search for sites and paths on the learned potential PET-MAD-S v1.6.0 (85 atoms): 158 s on 8 vCPUs (AMD EPYC).", "rev-vdW-DF2 single points that steer the search in the DFT code (85 atoms): 217 s on 16 vCPUs (AMD EPYC).", "search for sites and paths on the learned potential PET-OMAD-S v1.0.0, corrected to the DFT points so far, 3 runs (85 atoms): 113 to 139 s each on 8 vCPUs (AMD EPYC, Intel Xeon).", "rev-vdW-DF2 points that settle a minimum, and its search for lower states, in the DFT code, 2 runs (85 atoms): 462 to 1,005 s each on 16 vCPUs (AMD EPYC, Intel Xeon).", "rev-vdW-DF2 points that settle a saddle, and its search for lower states, in the DFT code (85 atoms): 1,267 s on 16 vCPUs (Intel Xeon Platinum 8488C).", "rev-vdW-DF2 single point of a clean slab, with the search for lower states, in the DFT code (84 atoms): 363 s on 16 vCPUs (AMD EPYC).", "rev-vdW-DF2 states of a free atom in the DFT code (1 atoms): 228 s on 8 vCPUs (AMD EPYC 9755).", "rev-vdW-DF2 single points for the adatom's vibrations in the DFT code, 2 runs (85 atoms): 265 to 398 s each on 16 vCPUs (Intel Xeon, Intel Xeon 6975P-C).", "r²SCAN+rVV10 single point of a clean slab, with the search for lower states, in the DFT code (84 atoms): 2,567 s on 16 vCPUs (AMD EPYC).", "r²SCAN+rVV10 states of a free atom in the DFT code (1 atoms): 70 s on 8 vCPUs (Intel Xeon).", "r²SCAN+rVV10 points that settle a minimum, and its search for lower states, in the DFT code, 2 runs (85 atoms): 4,433 to 5,908 s each on 16 vCPUs (AMD EPYC, AMD EPYC 9755).", "r²SCAN+rVV10 points that settle a saddle, and its search for lower states, in the DFT code (85 atoms): 5,607 s on 16 vCPUs (Intel Xeon 6975P-C).", "RPBE relaxation of a clean slab, 2 runs (84 atoms): 134 to 441 s each on 16 vCPUs (AMD EPYC).", "RPBE single point of a clean slab, with the search for lower states, in the DFT code (84 atoms): 514 s on 16 vCPUs (AMD EPYC).", "RPBE states of a free atom in the DFT code (1 atoms): 128 s on 8 vCPUs (AMD EPYC 9755).", "RPBE points that settle a minimum, and its search for lower states, in the DFT code, 2 runs (85 atoms): 882 to 1,757 s each on 16 vCPUs (Intel Xeon, Intel Xeon 6975P-C).", "RPBE points that settle a saddle, and its search for lower states, in the DFT code (85 atoms): 694 s on 16 vCPUs (AMD EPYC)."]}